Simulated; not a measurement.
{"formula": "Fr4AuI3", "space_group": "Cmmm", "property": "electric field gradients and quadrupole couplings", "method": {"name": "r²SCAN+rVV10", "program": "dft", "known_error": "These runs use's own PAW data, which differ from the ground state's."}, "notes": ["The gradients are for atoms at rest. Vzz is the tensor's principal value of largest size. A coupling is the size of eQVzz/h, for the isotope's tabulated quadrupole moment Q (Stone, IAEA, INDC(NDS)-0833, 2021). A site's number counts its element's sites in the structure's order.", "Spin–orbit coupling is left out, which can move the gradients at and beside Au and I. In our tests it moved some heavy elements' by next to nothing, and Bi's in Bi₂Se₃ by over half.", "We haven't compared a gradient at Fr1 and Fr2 with measurement, so the known error doesn't cover it.", "The remaining notes are on the crystal's structure and ground state.", "Nearly all the compounds of Fr from which the hull is built are copies of like elements' compounds, so a missing competing phase is likelier than usual.", "In our tests on compounds of Rh, Ir, Pd, Pt or Au with oxygen or a halogen, the gap in r²SCAN+rVV10 was typically 30 to 50% narrower than HSE06's, which may itself be too wide."], "caution": "Some of these results are doubtful; see the notes after them.", "structure": {"cell": {"a": 10.886, "b": 15.369, "c": 5.429}, "sites": [["Fr", "4g", 0.2632, 0, 0], ["Fr", "4j", 0, 0.2576, 0.5], ["Au", "2c", 0.5, 0, 0.5], ["I", "2d", 0, 0, 0.5], ["I", "4e", 0.25, 0.25, 0]], "relaxed_in": "r²SCAN+rVV10", "starting_structure": "a guess, made by putting other elements into another crystal's structure, with its cell estimated from like compounds, by learned potentials and a fit to DFT's volumes"}, "values": {"sites": {"Fr1": {"Vzz_1e21_V_per_m2": -5.19, "asymmetry": 0.08}, "Fr2": {"Vzz_1e21_V_per_m2": 5.33, "asymmetry": 0.08}, "Au": {"Vzz_1e21_V_per_m2": -0.55, "asymmetry": 0.86, "Vzz_axis": "along a", "isotope": "197Au", "quadrupole_coupling_size_MHz": 7.23, "highest_NQR_line_MHz": 4.04}, "I1": {"Vzz_1e21_V_per_m2": 0.99, "asymmetry": 0.84, "isotope": "127I", "quadrupole_coupling_size_MHz": 16.5, "highest_NQR_line_MHz": 4.49}, "I2": {"Vzz_1e21_V_per_m2": 0.94, "asymmetry": 0.8, "isotope": "127I", "quadrupole_coupling_size_MHz": 15.6, "highest_NQR_line_MHz": 4.27}}}, "ground_state": {"method": "r²SCAN+rVV10", "program": "dft", "energy_above_hull_meV_per_atom": 79, "magnetic_order": "none"}, "notes_on_the_results": {"notes": ["By Löwdin's projections in the DFT code, Au's d orbitals hold 9.96 electrons, and dxy + dx²−y² − (dxz + dyz)/2 − dz² is 0.00, with z along the axis of Vzz. These counts move charge from anions to cations, so they compare only between sites with like neighbours, and to about 0.03 electron. A positive imbalance makes Vzz more positive, but uneven p orbitals, which aren't counted, often outweigh it.", "The gradient at Au is less sure than the known error says. Those of linear gold(I) were 11 to 38% too small, and those of square-planar gold(III) up to 1.9 mm/s off, most of all where the measured one is near zero.", "Where the asymmetry is near 1, Vzz's sign and axis say little."]}, "run_times": {"this_property": ["r²SCAN+rVV10 single point with electric field gradients (8 atoms, 96 k-points): 46 s on 4 vCPUs (Intel Xeon).", "r²SCAN+rVV10 single point (8 atoms, 96 k-points): 25 s on 4 vCPUs (AMD EPYC).", "Together these used 4.7 vCPU-minutes."]}}